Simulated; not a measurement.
{"formula": "TmAuAl", "space_group": "Pnma", "property": "plasma frequency and Fermi velocity", "method": {"name": "r²SCAN", "program": "Our DFT code and BoltzTraP2 26.3.1", "known_error": "In our tests on 28 metals, its plasma frequencies missed the measured ones by 13% in the median and were mostly too high, most of all in the magnets Fe and FeSn, at 1.7 and 2.6 times the measured."}, "notes": ["BoltzTraP2 interpolated the bands from 2565 irreducible k-points. The sums over the Fermi surface are at 300 K, without spin–orbit coupling. The plasma frequency is Drude's, unscreened. All electrons are taken to have one mean free path λ, which isn't calculated. Correlations that make electrons heavier are left out.", "The remaining notes are on the crystal's structure and ground state.", "Tm is calculated as trivalent, with its 4f electrons held in the core, so their moment and levels are left out. Its PAW file is pslibrary's, regenerated with an added f projector that was set by agreement with VASP.", "The ground state's values with spin–orbit coupling are our DFT code's without it, plus the changes that VASP finds in r²SCAN, since our DFT code can't add it with our PAW files that hold 4f electrons in the core."], "values": {"plasma_frequency_eV": 3.69, "rms_fermi_velocity_1e5_m_per_s": 4.61, "resistivity_times_mean_free_path_1e-16_ohm_m2": 18.2, "lowest_plasma_frequency_eV": 2.78, "highest_plasma_frequency_eV": 4.74, "resistivity_times_mean_free_path_along_best_axis_1e-16_ohm_m2": 10.8, "resistivity_times_mean_free_path_along_worst_axis_1e-16_ohm_m2": 29.3}, "structure": {"cell": {"a": 7.068, "b": 4.395, "c": 7.716}, "sites": [["Tm", "4c", 0.0086, 0.25, 0.1975], ["Au", "4c", 0.2834, 0.25, 0.9044], ["Al", "4c", 0.1721, 0.25, 0.5775]], "relaxed_in": "r²SCAN", "starting_structure": "a calculated one from the Materials Project"}, "ground_state": {"method": "r²SCAN", "program": "our DFT code", "energy_above_hull_meV_per_atom": 5, "magnetic_order_without_4f_moments": "none"}, "notes_on_the_results": {"notes": ["The plasma frequency is 4.74 eV along b, 3.25 along c and 2.78 along a, with a root mean square of 3.69. On their own k-mesh, these sums have 0.49 states per eV and atom at the Fermi level.", "The resistivity times λ is 10.8 × 10⁻¹⁶ Ω m² along b, 25.8 along c and 29.3 along a, with a harmonic mean of 18.2.", "The remaining notes are on the crystal's structure and ground state.", "The crystal lies 5 meV per atom above another structure of this formula, one built by analogy with a form of LuAuAl, in space group P-62m."]}, "run_times": {"this_property": ["Our DFT code, r²SCAN single point with band energies, 10 runs (12 atoms, 180 k-points): from 12 s (bands at 69 k-points) to 43 s (bands at 1,283 k-points) on 16 vCPUs (AMD EPYC), summing to 3.9 min.", "BoltzTraP2, band interpolation and Boltzmann transport, 5 runs (12 atoms, 6 bands): from 3 s (69 irreducible k-points) to 28 s (2,565 irreducible k-points) on 4 vCPUs, summing to 45 s.", "Together these used 65 vCPU-minutes."]}}